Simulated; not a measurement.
{"formula": "V(BF4)2", "space_group": "C2/c", "property": "relaxed structure and formation energy", "method": {"name": "r²SCAN+U (U = 1 eV on V)", "program": "dft", "known_error": "On oxides and halides with a U in our tests, it missed measured formation enthalpies by 0.03 eV per atom and volumes by 1% on average. Its competing phases and elements may have used any of our builds. Put on one zero, their energies agreed within 0.13 meV per atom in nine of ten, but about one magnetic run in fifty ended in another state."}, "notes": ["The hull is built from a list of measured and predicted phases of these elements, in the same method. Most of those were relaxed by a learned potential and then loosely by DFT, which in a few left the potential's cell as it was.", "The energies of the metals with a U, and of O₂, F₂ and Cl₂, each have a shift that is fitted to measured formation enthalpies.", "In our tests on fluorides of Cr and Co, the method favoured the metal's higher valence by about 0.2 eV per metal atom, which bears on the energy above the hull.", "A label such as F1 counts that element's sites, in the structure's order.", "The formation energy is relative to V's fitted energy, α-rhombohedral B and F₂'s fitted energy.", "In our tests on five chlorides and bromides, the gap in r²SCAN with a U was up to 1.5 eV too narrow. We have tested no fluoride, whose gap may be several eV too narrow.", "r²SCAN+U can choose the wrong magnetic order, or give one to a crystal that really has none."], "caution": "Some of these results are doubtful; see the notes after them.", "values": {"formation_energy_eV_per_atom": -3.056, "energy_above_hull_meV_per_atom": 0, "band_gap_eV": 3.96, "gap_is_direct": false, "least_direct_gap_eV": 3.97, "density_g_per_cm3": 2.42, "volume_Å3_per_atom": 14.0, "magnetic_order": "ferromagnetic", "kind_of_order_is_decided_in_this_method": false, "net_moment_μB_per_formula_unit": 3.0, "dimensions_of_bonding": 3, "is_polar": false, "nearest_neighbours_Å": {"B–F": 1.34, "V–F": 2.09}, "neighbours": {"V": "6 F (4 at 2.09 and 2 at 2.10 Å) [VF₆ octahedron, angles 86 to 94°]", "B": "4 F (1 at 1.34, 2 at 1.42 and 1 at 1.43 Å)", "F1": "1 B at 1.43 Å and 1 V at 2.10 Å (B–F–V 136°)", "F2": "1 B at 1.42 Å and 1 V at 2.09 Å (B–F–V 135°)", "F3": "1 B at 1.42 Å and 1 V at 2.09 Å (B–F–V 139°)", "F4": "1 B at 1.34 Å"}, "lowest_mixture_of_other_formulas": [{"formula": "V(BF4)F", "space_group": "C2/c", "share_of_atoms": 0.636, "formation_energy_eV_per_atom": -3.017, "structure_is_from": "Alexandria"}, {"formula": "BF3", "space_group": "P2_1/c", "share_of_atoms": 0.364, "formation_energy_eV_per_atom": -3.014, "structure_is_from": "the Materials Project"}], "energy_above_that_mixture_meV_per_atom": -40}, "structure": {"cell": {"a": 9.981, "b": 7.797, "c": 9.245, "beta": 121.08}, "sites": [["V", "4e", 0, 0.1617, 0.25], ["B", "8f", 0.219, 0.0577, 0.6508], ["F", "8f", 0.1244, 0.1731, 0.5149], ["F", "8f", 0.1408, 0.0315, 0.7408], ["F", "8f", 0.1394, 0.3555, 0.2393], ["F", "8f", 0.2427, 0.0904, 0.0931]], "relaxed_in": "r²SCAN+U (U = 1 eV on V)", "before_relaxation": {"source": "a guess, made by putting other elements into another crystal's structure, and relaxing or resizing it with learned potentials", "space_group": "C2/c", "cell": {"a": 10.548, "b": 6.963, "c": 9.502, "beta": 122.97}, "sites": [["V", "4e", 0, 0.1739, 0.25], ["B", "8f", 0.2062, 0.046, 0.6399], ["F", "8f", 0.1195, 0.19, 0.5142], ["F", "8f", 0.1434, 0.0276, 0.7396], ["F", "8f", 0.144, 0.3827, 0.2532], ["F", "8f", 0.2022, 0.121, 0.0658]]}}, "notes_on_the_results": {"notes": ["DFT reaches this structure both by itself and after a learned potential has taken the relaxation's first steps. No distortion of lower symmetry was looked for, except any that an order of spins or orbitals brings, so the crystal may be unstable against one.", "Another state ties with parallel spins, which are shown by convention.", "The lowest orders that were compared lie within 1 meV per magnetic atom of each other, so in this method the crystal would order only below about 10 K, if at all, unless other pairs of spins couple more strongly.", "The crystal's relaxation moved far from the starting structure.", "Through its 6 F, V shares corners with 6 B. Through its 4 F, B shares corners with 3 V.", "Another structure of this formula, one from Alexandria in space group C2/m, lies 43 meV per atom above the crystal.", "The magnetic order is undecided, since the lowest states are too close to rank with confidence.", "The gap depends on the order: in r²SCAN+U and on the same k-points, another state, with opposed spins and no net moment, has a gap that is 0.06 eV wider.", "Occupations of the d shells' natural orbitals, out of 1 for each spin, with U = 1 eV on V: V, majority 1.00 × 3, 0.10, 0.09 and minority 0.08 × 2, 0.03 × 2, 0.02.", "The band gap is indirect, from a point near k = (0, 0.52, 0.33) to a point near k = (0.01, 0, −0.33). Both edges of the gap belong to the majority spin. The least direct gap within one spin lies at a point near k = (0.01, 0.04, 0.23). Here k is in the reciprocal axes of the conventional cell."]}, "run_times": {"relaxation_and_ground_state": ["The learned potential PET-OMat, first guess at the structure, which DFT may not use (22 atoms): 13 s on 4 vCPUs (Intel Xeon).", "r²SCAN+U single point, 5 runs (22 atoms): from 10 s to 53 s (both of those: 32 k-points, spin-polarised, light settings) on 4 vCPUs, summing to 2.1 min.", "r²SCAN+U single point, 19 runs (spin-polarised): from 6 s (22 atoms, 45 k-points) to 31 s (22 atoms, 128 k-points) on 16 vCPUs, summing to 3.9 min.", "r²SCAN+U relaxation, 6 runs (22 atoms, spin-polarised): from 8 s (32 k-points, 2 steps) to 36 s (32 k-points, 10 steps) on 16 vCPUs, summing to 1.8 min.", "r²SCAN+U single point with band energies, 3 runs (22 atoms, 128 k-points, spin-polarised): from 11 s (bands at 17 k-points) to 22 s (bands at 44 k-points) on 16 vCPUs, summing to 53 s.", "Together these used 1.9 vCPU-hours."]}}